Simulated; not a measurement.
{"formula": "Bi4GeTe7", "space_group": "P-3m1", "property": "relaxed structure and ground state", "method": {"name": "r²SCAN+D4", "program": "dft", "in_general": "The crystal is relaxed with density functional theory in a plane-wave PAW code, using r²SCAN+D4, with spin. That is r²SCAN, a meta-GGA functional, with the D4 correction for dispersion forces. DFT starts from a learned potential's guess (PET-MAD or PET-OMat) where that lies near the starting structure, and from the starting structure too where the guess goes far. A few collinear magnetic orders are tried wherever a moment survives, and the relaxation keeps the starting symmetry unless such an order lowers it. All this is at 0 K, for perfectly ordered crystals, without zero-point energy, spin–orbit coupling or a Hubbard U. D4 adds an attraction between pairs of atoms, whose strength goes by their elements, their numbers of neighbours and their estimated charges, and a term for triples. For many elements the pairs' strength can change abruptly with the number of neighbours, which put steps of up to 40 meV per atom in the energies of their measured crystals as we scaled the cells. Such steps turned up with Be, Na, Mg, K, Ca, Cr, Mn, Fe, Co, Ni, Rb, Sr, Tc, Ru, Pd, In, Sn, Cs, Ba, Eu, Re, Os, Tl and Pb, though seldom with some of them. Smaller ones, of up to about 7 meV per atom, also turned up with some of the other elements, most often Mo and W.", "caveats": ["Spin–orbit coupling, which is left out, may narrow or close this gap. In our tests on 266 insulators with bismuth, pooled over methods from PBE and r²SCAN to hybrids and G₀W₀, it took 0.45 eV off the gap in the median, and up to 1.7.", "The real crystal has Ge and Bi partly mixed. This is an ordered model of it."]}, "structure": {"cell": {"a": 4.367, "c": 24.613}, "sites": [["Bi", "2d", "1/3", "2/3", 0.1516], ["Bi", "2d", "1/3", "2/3", 0.4164], ["Ge", "1a", 0, 0, 0], ["Te", "1b", 0, 0, 0.5], ["Te", "2c", 0, 0, 0.2216], ["Te", "2d", "1/3", "2/3", 0.6537], ["Te", "2d", "1/3", "2/3", 0.9331]], "relaxed_in": "r²SCAN+D4", "starting_structure": "a calculated one from the Materials Project", "before_relaxation": {"space_group": "P-3m1", "cell": {"a": 4.383, "c": 24.914}, "sites": [["Bi", "2d", "1/3", "2/3", 0.1505], ["Bi", "2d", "1/3", "2/3", 0.4173], ["Ge", "1a", 0, 0, 0], ["Te", "1b", 0, 0, 0.5], ["Te", "2c", 0, 0, 0.2199], ["Te", "2d", "1/3", "2/3", 0.652], ["Te", "2d", "1/3", "2/3", 0.9335]]}}, "values": {"volume_Å3_per_atom": 33.87, "density_g_per_cm3": 7.36, "formation_energy_eV_per_atom": -0.226, "band_gap_eV": 0.86, "least_direct_gap_eV": 0.86, "magnetic_order": "none"}, "notes_on_the_results": {"notes": ["Relaxed Bi₄GeTe₇: space group P-3m1, 12 atoms in the primitive cell, 33.87 Å³ per atom, 7.36 g/cm³", "Neighbours: Bi1 and Bi2 have 6 Te at 3.05 to 3.27 Å [BiTe₆ octahedron, angles 84 to 92°]. Ge has 6 Te at 3.01 Å [GeTe₆ octahedron]. Te1 has 6 Bi at 3.25 Å. Te2 and Te3 have 3 Bi at 3.05 Å. Te4 has 3 Ge at 3.01 Å and 3 Bi at 3.27 Å.", "The strongest bonds, judged by their lengths, form layers, and the shortest contact between those is Te–Te at 3.97 Å.", "Formation energy: −0.226 eV per atom, from rhombohedral Bi (space group R-3m), Ge (space group Fd-3m) and trigonal Te (space group P3_121).", "Magnetism: no moments survive from a start with parallel spins.", "Band gap (r²SCAN+D4): 0.86 eV, direct, at A. Spin–orbit coupling, which is left out, may narrow or close this gap. In our tests on 266 insulators with bismuth, pooled over methods from PBE and r²SCAN to hybrids and G₀W₀, it took 0.45 eV off the gap in the median, and up to 1.7."]}, "run_times": {"this_calculation": ["r²SCAN+D4 single point (12 atoms, 27 k-points, spin-polarised): 6 s on 4 vCPUs (AMD EPYC 9R45).", "r²SCAN+D4 relaxation, 3 runs (12 atoms): from 21 s (27 k-points, 6 steps) to 36 s (144 k-points, 4 steps) on 4 vCPUs (Intel Xeon), summing to 79 s.", "r²SCAN+D4 single point with band energies, 2 runs (12 atoms, 98 k-points): 17 s (bands at 3 k-points) and 19 s (bands at 39 k-points) on 4 vCPUs (Intel Xeon).", "Together these used 8.1 vCPU-minutes."]}}